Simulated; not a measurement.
{"formula": "Ca2LaGaN", "space_group": "P4/mmm", "property": "plasma frequency and Fermi velocity", "method": {"name": "r²SCAN", "program": "The DFT code and BoltzTraP2 26.3.1", "known_error": "In our tests on 28 metals, its plasma frequencies missed the measured ones by 13% in the median and were mostly too high, most of all in the magnets Fe and FeSn, at 1.7 and 2.6 times the measured."}, "notes": ["BoltzTraP2 interpolated the bands from 3788 irreducible k-points. The sums over the Fermi surface are at 300 K, without spin–orbit coupling. The plasma frequency is Drude's, unscreened. All electrons are taken to have one mean free path λ, which isn't calculated. Correlations that make electrons heavier are left out.", "These are the figures of the magnetic order that is given, and can change much with that order."], "caution": "The crystal's structure or ground state is in some doubt; see the notes after the results.", "structure": {"cell": {"a": 4.859, "c": 5.048}, "sites": [["Ca", "2e", 0, 0.5, 0.5], ["La", "1a", 0, 0, 0], ["Ga", "1c", 0.5, 0.5, 0], ["N", "1b", 0, 0, 0.5]], "relaxed_in": "r²SCAN", "starting_structure": "a calculated one from the Alexandria database"}, "values": {"plasma_frequency_eV": 2.09, "rms_fermi_velocity_1e5_m_per_s": 2.43, "resistivity_times_mean_free_path_1e-16_ohm_m2": 30.8, "lowest_plasma_frequency_eV": 1.99, "highest_plasma_frequency_eV": 2.26, "resistivity_times_mean_free_path_along_best_axis_1e-16_ohm_m2": 23.0, "resistivity_times_mean_free_path_along_worst_axis_1e-16_ohm_m2": 37.2}, "ground_state": {"method": "r²SCAN", "program": "dft", "energy_above_hull_meV_per_atom": 14, "magnetic_order": "antiferromagnetic"}, "notes_on_the_results": {"notes": ["The plasma frequency is 1.99 eV in the ab plane and 2.26 along c, with a root mean square of 2.09. On their own k-mesh, these sums have 0.67 states per eV and atom at the Fermi level.", "The resistivity times λ is 37.2 × 10⁻¹⁶ Ω m² in the ab plane and 23.0 along c, with a harmonic mean of 30.8.", "The remaining notes are on the crystal's structure and ground state.", "Only some starts reach its moments, and DFT often gives such a metal moments that the real one lacks, so this one's may not be real.", "In its magnetic order, a distortion strains the crystal by up to 0.2%, which is averaged out in the structure that is given."]}, "run_times": {"this_property": ["r²SCAN single point with band energies, 16 runs (20 atoms, 192 k-points, spin-polarised): from 41 s (bands at 36 k-points) to 3.3 min (bands at 757 k-points) on 16 vCPUs (AMD EPYC), summing to 34 min.", "BoltzTraP2, band interpolation and Boltzmann transport, 5 runs (20 atoms, 18 bands): from 4 s (36 irreducible k-points) to 18 s (1,368 irreducible k-points) on 4 vCPUs (AMD EPYC), summing to 37 s.", "BoltzTraP2, band interpolation and Boltzmann transport (20 atoms, 18 bands, 3,788 irreducible k-points): 80 s on 32 vCPUs (AMD EPYC).", "Together these used 9.8 vCPU-hours."]}}